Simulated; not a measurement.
{"fragment": "BC", "formula": "BC", "face": "Mo(110)", "about": "Part of a survey of atoms and small clusters of C, B, Si and P, some with N or O, which a precursor or co-reactant might leave in the thermal atomic layer deposition of Mo on itself. The slab was cut from the crystal at rev-vdW-DF2's lattice (a = 3.149 Å), and is 6.7 Å thick, with its lowest 50% of atoms held. In rev-vdW-DF2's tests of this slab with Cl, CO and an adatom, a finer k-mesh than the energies' moved an energy of adsorption by up to 0.03 eV (1.5%), a wider cell (where the site was the same) by 0.02 eV (0.8%), and more held layers by 0.02 eV (0.9%), where the percentages are of those energies' mean size. ", "method": "Plane-wave PAW DFT. rev-vdW-DF2 made the structures and vibrations, from starts that learned potentials proposed, and r²SCAN+rVV10, optB88-vdW and RPBE are single points on those structures. optB88-vdW is close kin to rev-vdW-DF2, so their agreement shows little, and RPBE has no dispersion, so it binds large fragments too weakly. A star marks what is adsorbed. Each fragment is alone in its cell on a clean face, where a film that grows is crowded and rough. Energies are electronic, with no zero-point energy unless they say so. The slab is Mo64, with its lowest 32 atoms held, in a cell of 1.12 nm² by 22.5 Å, with a dipole correction. Its k-mesh is 2×2 shifted for structures and 3×3 for energies, which are extrapolated from a Gaussian smearing of 0.2 eV. Each energy had a search for lower electronic states. rev-vdW-DF2's also tested for a magnet, and the other methods have spin only where it found one. Free molecules and solids were relaxed in rev-vdW-DF2 too, in cells and meshes of their own, and each method has one cutoff for them and the slab. Atoms count as bonded within 1.22 times the sum of their covalent radii plus 0.1 Å, and hollows of different stacking aren't told apart. Wavenumbers are with the slab held still, so by the reduced mass the stretch of a bond to one of its atoms is too low, by up to about half where that atom is much the lighter.", "search": "The learned potential PET-MAD relaxed 40 starts, which were made by docking it at random sites. It then tried 16 changes to the lowest. Another learned potential relaxed 48 more starts. DFT relaxed 2 of the proposed structures.", "known_errors": ["Against 9 binding energies of H, O and small molecules on Ru, Rh and Ir, derived from measurements, the mean absolute error was 0.33 eV (29% of the mean size) in rev-vdW-DF2, 0.49 (43%) in r²SCAN+rVV10, 0.33 (29%) in optB88-vdW and 0.29 (25%) in RPBE. In rev-vdW-DF2, all of them were too strong. RPBE's error is mostly that of NH₃ and two alkanes, which it binds too weakly or not at all. In rev-vdW-DF2, 7 differences between them of over 0.2 eV (0.61 on average) were 25% off, and 100% had the right sign. So rev-vdW-DF2 missed our pass mark (0.2 eV and 25%, with differences under 50% off and 85% right in sign). Trends between faces are barely tested. No measured case had a halogen, a precursor or a large ligand, or was on Mo or a compound.", "No measured case had B, Si, P, a bare cluster or a C–C scission, and the error in an energy of formation grows with each atom.", "A random 75 early fragments were searched again, about three times as hard and from another seed. In rev-vdW-DF2 that found a state over 0.1 eV lower (3% of a mean formation energy) in 6 of them, by at most 0.8 eV. The larger ones among them had had about 50 to 65 starts on PET-MAD, where later ones have 112."], "formation_energy_eV": {"reaction": "BH3(g) + CH4(g) → BC* + 3.5 H2(g)", "rev-vdW-DF2": -0.54, "r²SCAN+rVV10": -0.51, "optB88-vdW": -0.41, "RPBE": -0.01, "range": "0.53 eV, 144% of their mean size (0.13 eV without RPBE)", "signs": "too near zero to tell"}, "in_rev-vdW-DF2": {"bonded": "B to 3 Mo; C to 3 Mo", "bonds_to_the_slab_Å": {"B1–Mo(s)": [2.15, 2.26, 2.26], "C2–Mo(s)": [2.03, 2.17, 2.17]}, "own_bonds_Å": {"B1–C2": 1.47}, "bader_charge_e": -1.32, "bader_charges_e": {"B1": 0.34, "C2": -1.67}, "work_function_eV": {"clean": 4.84, "with_it": 5.0}, "d_band_centre_of_the_bonded_atoms_when_clean_eV": -0.21, "largest_move_of_a_slab_atom_Å": 0.15, "wavenumbers_cm-1": "394 414 455 481 576 1186", "poses_and_their_eV_above_it_on_the_structures_mesh": [["B to 3 Mo; C to 3 Mo", 0.0], ["B to 3 Mo; C to 3 Mo", 0.38]], "structure_Å": "B1 0.00 0.00 1.49; C2 1.19 -0.84 1.35; Mo(s) 1.52 0.88 0.07; Mo(s) -0.33 -1.73 0.07; Mo(s) -1.33 0.94 0.08; Mo(s) 2.50 -1.77 0.09"}, "run_times": ["a search for a fragment's poses with the learned potential PET-MAD (66 atoms): 65 s on 16 vCPUs (AMD EPYC).", "relaxations with a learned potential, and not DFT (66 atoms): 4 s on one shared H100.", "rev-vdW-DF2 relaxation of a slab, 3 runs (64 to 66 atoms): 29 to 157 s each on 16 vCPUs (AMD EPYC, Intel Xeon).", "rev-vdW-DF2 single point on a slab, with a search for lower electronic states, 3 runs (64 to 66 atoms): 19 to 257 s each on 16 vCPUs (AMD EPYC).", "r²SCAN+rVV10 single point on a slab, with a search for lower electronic states, 2 runs (64 to 66 atoms): 123 to 167 s each on 16 vCPUs (AMD EPYC).", "optB88-vdW single point on a slab, with a search for lower electronic states, 2 runs (64 to 66 atoms): 37 to 104 s each on 16 vCPUs (AMD EPYC).", "RPBE single point on a slab, with a search for lower electronic states, 2 runs (64 to 66 atoms): 32 to 41 s each on 16 vCPUs (AMD EPYC).", "rev-vdW-DF2 force constants of an adsorbate by finite differences in the DFT code (66 atoms): 196 s on 16 vCPUs (AMD EPYC)."]}